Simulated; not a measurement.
{"property": "binding energies and charge levels of a defect pair", "host": "α-Al₂O₃", "formula": "Al2O3", "space_group": "R-3c", "defect": "C on a site of Al next to Zn on a site of Al", "symbol": "C_Al–Zn_Al", "method": "The defects' values and the gaps are calculated by DFT, and not measured. The main ones are the hybrid HSE06's, with PBE0's and r²SCAN's beside them where those were obtained. The program is the DFT code (and for some runs version 0.2.0), a plane-wave PAW code, at 420 eV, with one mean-value k-point in each supercell. In every functional the cell is held at r²SCAN's lattice, and the host's sites and the distances between them are r²SCAN's. At each charge r²SCAN relaxed many starts in the small cell (sites, bonds made or broken, spins and random moves), and the best of those in the main cell. HSE06 then relaxed the best few at the charges that might be stable, with further starts where a carrier might settle on one atom. PBE0, whose gap is wider, relaxed HSE06's lowest states again. Charged cells have Kumagai and Oba's correction (Phys. Rev. B 89, 195205), by our own code, with the static permittivity. Band edges are the perfect crystal's in the same functional, a hybrid's from a coarse mesh plus r²SCAN's change to a fine one, and they aren't shifted to the measured gap. As a check of the size, r²SCAN's lowest structures were relaxed again in the large cell. There is no spin–orbit coupling, dispersion term or vibrational energy. Each run's spin is collinear and fixed. Open shells with no net spin were tried only on dangling bonds in a covalent crystal, or where some moments had turned over by themselves. Holes on separate anions were mostly tried only with parallel spins, so their net spin is undecided.", "known_error": "Against 60 measured levels of pairs, most of them in Si and none a deep one in an oxide, this method's HSE06 missed by 0.09 eV on average and by at most 0.42, so close levels or spins may be in the wrong order, and 14 of the 60 came out metastable or at or beyond a band's edge. Against 18 measured binding energies HSE06 missed by 0.21 eV on average and by at most 0.74, nearly always binding too strongly. Other functionals' values weren't checked against measurements. Levels in wide-gap oxides and nitrides are probably less sure, since they move with the share of exact exchange. The large cell moved about 95% of r²SCAN's levels and bindings by 0.09 eV or less, though it tends to move a layered host's further. Searching 61 defects again, with three times the random moves, found a lower state in HSE06 for 5 of them, by 0.2 to 0.5 eV, and at 7 of 183 stable charges.", "definitions": "The two parts are nearest neighbours of their kinds of site, except where an atom has left its site and joins them, and an interstitial lies beside its partner or on an atom beside it. A binding energy is the separate parts' energy less the pair's, so it's positive where they attract. At a fixed charge the parts share it in the cheapest way that their counted states allow, which may leave a hole (h⁺) or an electron (e⁻) to the crystal. At a given Fermi level each has its own stable charge, and electrons come and go at that level. A neutral defect is the lowest of its neutral state and its charged ones with their carriers given to the crystal, at the band's edge or self-trapped. Each charge has the lowest sites, shape and spin that were found for it, so a level may join states on unlike sites. Levels are thermodynamic. Stable charges, structures and unlabelled values are HSE06's. A level at or just beyond an edge is of a localised state, and may lie inside the real gap, above all where HSE06's is too narrow. Another functional's values are for the same charges, from its own valence band, and may lie outside its own gap. They're left out where no such state was obtained in it, or its lowest isn't counted. A state isn't counted if a carrier has over 30% of its weight spread on the far half of the atoms, so shallow, hydrogen-like levels are missing, and such a donor or acceptor shows as charged across the gap. Nor is one in which the host breaks down at an extreme charge, by joining its anions with more holes than the parts bring or by further atoms leaving their sites, though most that have a milder charge's shape do count, as do most pairs with v_O at +2. Such states weren't searched in full. A state's energy is its cell's less the perfect cell's, with its electrons exchanged at the valence band's top and no reservoir for its atoms. Its nearest atoms are in Å from its middle. An atom's moment is the spin in its share of the cell, which can be a neighbour's dangling bond's. A small v is a vacancy.", "notes_with_values_in_HSE06_unless_they_name_another_method": ["Some of these results are doubtful; see the notes after them."], "band_gap_eV": {"HSE06": 8.11, "PBE0": 8.86, "r2SCAN": 7.14}, "binding_energies": {"at_fixed_charge": [{"reaction": "C_Al(+2) + Zn_Al(+1) → C_Al–Zn_Al(+3)", "binding_eV": {"HSE06": 0.48, "PBE0": 0.51, "r2SCAN": -0.14, "r2SCAN_in_the_large_cell": -0.14}}, {"reaction": "C_Al(+2) + Zn_Al(0) → C_Al–Zn_Al(+2)", "binding_eV": {"HSE06": 0.83, "PBE0": 0.85, "r2SCAN": 0.52, "r2SCAN_in_the_large_cell": 0.5}}, {"reaction": "C_Al(+1) + Zn_Al(0) → C_Al–Zn_Al(+1)", "binding_eV": {"HSE06": 0.88, "PBE0": 0.9, "r2SCAN": 0.56, "r2SCAN_in_the_large_cell": 0.56}}, {"reaction": "C_Al(+1) + Zn_Al(-1) → C_Al–Zn_Al(0)", "binding_eV": {"HSE06": 0.81, "PBE0": 0.81, "r2SCAN": 0.82, "r2SCAN_in_the_large_cell": 0.85}}, {"reaction": "C_Al(0) + Zn_Al(-1) → C_Al–Zn_Al(-1)", "binding_eV": {"HSE06": 0.37, "PBE0": 0.37, "r2SCAN": 0.37, "r2SCAN_in_the_large_cell": 0.38}}, {"reaction": "C_Al(-1) + Zn_Al(-1) → C_Al–Zn_Al(-2)", "binding_eV": {"HSE06": -0.04, "PBE0": -0.03, "r2SCAN": -0.03, "r2SCAN_in_the_large_cell": -0.02}}, {"reaction": "C_Al(-2) + Zn_Al(-1) → C_Al–Zn_Al(-3)", "binding_eV": {"HSE06": 0.11, "PBE0": 0.12, "r2SCAN": 0.11, "r2SCAN_in_the_large_cell": 0.14}}, {"reaction": "C_Al(-3) + Zn_Al(-1) + 2 e⁻ → C_Al–Zn_Al(-6)", "doubt": "Undecided, since in HSE06 it would move by +0.4 eV with the rearranged states that aren't counted.", "binding_eV": {"HSE06": 2.22}}], "by_fermi_level_in_HSE06": [{"fermi_level": "the valence band's top", "reaction": "C_Al(+3) + Zn_Al(+1) + e⁻ → C_Al–Zn_Al(+3)", "binding_eV": {"HSE06": 0.22}}, {"fermi_level": "mid-gap", "reaction": "C_Al(+1) + Zn_Al(-1) → C_Al–Zn_Al(0)", "binding_eV": {"HSE06": 0.81}}, {"fermi_level": "the conduction band's bottom", "reaction": "C_Al(-3) + Zn_Al(-1) + 2 e⁻ → C_Al–Zn_Al(-6)", "doubt": "Undecided, since in HSE06 it would move by +0.4 eV with the rearranged states that aren't counted.", "binding_eV": {"HSE06": 2.22}}], "between_neutral_defects_in_HSE06": {"binding_eV": {"HSE06": 4.54}, "with_their_carriers_in_the_crystal": []}}, "stable_charges_in_HSE06": [3, 2, 1, 0, -1, -2, -3, -6], "charge_transition_levels": [{"transition": "(+3/+2)", "above_valence_band_eV": {"HSE06": 0.21, "PBE0": 0.58, "r2SCAN": -0.42, "r2SCAN_in_the_large_cell": -0.38}, "below_conduction_band_in_HSE06_eV": 7.9}, {"transition": "(+2/+1)", "above_valence_band_eV": {"HSE06": 0.55, "PBE0": 0.93, "r2SCAN": -0.04, "r2SCAN_in_the_large_cell": -0.03}, "below_conduction_band_in_HSE06_eV": 7.55}, {"transition": "(+1/0)", "above_valence_band_eV": {"HSE06": 1.08, "PBE0": 1.46, "r2SCAN": 0.5, "r2SCAN_in_the_large_cell": 0.48}, "below_conduction_band_in_HSE06_eV": 7.02}, {"transition": "(0/-1)", "above_valence_band_eV": {"HSE06": 5.19, "PBE0": 5.58, "r2SCAN": 4.24, "r2SCAN_in_the_large_cell": 4.24}, "below_conduction_band_in_HSE06_eV": 2.92}, {"transition": "(-1/-2)", "above_valence_band_eV": {"HSE06": 5.43, "PBE0": 5.82, "r2SCAN": 4.69, "r2SCAN_in_the_large_cell": 4.69}, "below_conduction_band_in_HSE06_eV": 2.67}, {"transition": "(-2/-3)", "above_valence_band_eV": {"HSE06": 6.07, "PBE0": 6.45, "r2SCAN": 5.11, "r2SCAN_in_the_large_cell": 5.1}, "below_conduction_band_in_HSE06_eV": 2.04}, {"transition": "(-3/-6)", "above_valence_band_eV": {"HSE06": 6.69, "PBE0": 7.08, "r2SCAN": 5.98, "r2SCAN_in_the_large_cell": 5.95}, "below_conduction_band_in_HSE06_eV": 1.42}], "levels_of_metastable_charges_between": [{"transition": "(-3/-4)", "above_valence_band_eV": {"HSE06": 6.7, "PBE0": 7.08, "r2SCAN": 6.04, "r2SCAN_in_the_large_cell": 6.03}, "below_conduction_band_in_HSE06_eV": 1.4}, {"transition": "(-4/-5)", "above_valence_band_eV": {"HSE06": 7.15, "r2SCAN": 6.37}, "below_conduction_band_in_HSE06_eV": 0.95}, {"transition": "(-5/-6)", "above_valence_band_eV": {"HSE06": 6.21, "r2SCAN": 5.53}, "below_conduction_band_in_HSE06_eV": 1.9}], "parts_alone": {"C_Al": {"stable_charges_in_HSE06": [3, 2, 1, 0, -1, -3], "charge_transition_levels": [{"transition": "(+3/+2)", "above_valence_band_eV": {"HSE06": 0.26, "PBE0": 0.63, "r2SCAN": -0.33, "r2SCAN_in_the_large_cell": -0.34}, "below_conduction_band_in_HSE06_eV": 7.85}, {"transition": "(+2/+1)", "above_valence_band_eV": {"HSE06": 0.6, "PBE0": 0.98, "r2SCAN": 0.0, "r2SCAN_in_the_large_cell": 0.03}, "below_conduction_band_in_HSE06_eV": 7.51}, {"transition": "(+1/0)", "above_valence_band_eV": {"HSE06": 4.75, "PBE0": 5.13, "r2SCAN": 3.79, "r2SCAN_in_the_large_cell": 3.77}, "below_conduction_band_in_HSE06_eV": 3.36}, {"transition": "(0/-1)", "above_valence_band_eV": {"HSE06": 5.03, "PBE0": 5.42, "r2SCAN": 4.3, "r2SCAN_in_the_large_cell": 4.29}, "below_conduction_band_in_HSE06_eV": 3.08}, {"transition": "(-1/-3)", "above_valence_band_eV": {"HSE06": 6.09, "PBE0": 6.47, "r2SCAN": 5.21, "r2SCAN_in_the_large_cell": 5.21}, "below_conduction_band_in_HSE06_eV": 2.02}], "levels_of_metastable_charges_between": [{"transition": "(-1/-2)", "above_valence_band_eV": {"HSE06": 6.22, "PBE0": 6.6, "r2SCAN": 5.25, "r2SCAN_in_the_large_cell": 5.25}, "below_conduction_band_in_HSE06_eV": 1.89}, {"transition": "(-2/-3)", "above_valence_band_eV": {"HSE06": 5.96, "PBE0": 6.34, "r2SCAN": 5.16, "r2SCAN_in_the_large_cell": 5.16}, "below_conduction_band_in_HSE06_eV": 2.15}]}, "Zn_Al": {"stable_charges_in_HSE06": [1, 0, -1], "charge_transition_levels": [{"transition": "(+1/0)", "above_valence_band_eV": {"HSE06": 0.56, "PBE0": 0.92, "r2SCAN": 0.24, "r2SCAN_in_the_large_cell": 0.25}, "below_conduction_band_in_HSE06_eV": 7.55}, {"transition": "(0/-1)", "above_valence_band_eV": {"HSE06": 1.02, "PBE0": 1.38, "r2SCAN": 0.76, "r2SCAN_in_the_large_cell": 0.77}, "below_conduction_band_in_HSE06_eV": 7.09}]}}, "states": [{"method": "HSE06", "charge": 5, "stable_for_fermi_levels_eV": null, "net_spin_μB": 5, "structure": "One C lies 0.71 Å from a 6-fold site of Al, with 3 O at 1.27 to 1.30 Å. One Zn lies on a 6-fold site of Al, with 6 O at 1.90 to 2.30 Å. Those two atoms are 2.94 Å apart. Its largest moments, in μB, are 0.75 on O, 0.74 on O, 0.70 on O, 0.64 on O, 0.25 on O and 0.24 on O.", "energy_eV": {"HSE06": -2482.648}, "of_which_Kumagai_Oba_correction_eV": 3.732}, {"method": "HSE06", "charge": 4, "stable_for_fermi_levels_eV": null, "net_spin_μB": 4, "structure": "One C lies 0.71 Å from a 6-fold site of Al, with 3 O at 1.27 to 1.30 Å. One Zn lies on a 6-fold site of Al, with 6 O at 1.91 to 2.17 Å. Those two atoms are 3.00 Å apart. Its largest moments, in μB, are 0.74 on O, 0.73 on O, 0.68 on O, 0.27 on O, 0.21 on O and 0.21 on O.", "energy_eV": {"HSE06": -2483.321}, "of_which_Kumagai_Oba_correction_eV": 2.396}, {"method": "HSE06", "charge": 3, "stable_for_fermi_levels_eV": [0.0, 0.21], "net_spin_μB": 1, "structure": "One C lies between the sites, with 3 O at 1.28 Å. One Zn lies between the sites, with 6 O at 1.88 to 2.34 Å. A 6-fold site of Al is empty, 1.25 Å from the C and 3.94 Å from the Zn. A 6-fold site of Al is empty, 1.40 Å from the C and 1.29 Å from the Zn. The two empty sites are 2.65 Å apart. Those two atoms are 2.69 Å apart. Its largest moments, in μB, are -0.77 on O, 0.77 on O and 0.77 on O. With opposed moments it may be a broken-symmetry stand-in, in which case the true spin state and the gaps to other spins may differ.", "energy_eV": {"HSE06": -2483.83}, "of_which_Kumagai_Oba_correction_eV": 1.308, "nearest_atoms": ["C 0.00 0.00 -0.71", "Zn 0.00 0.00 1.98", "O -0.65 -1.11 -0.70", "O 1.28 -0.01 -0.70", "O -0.63 1.12 -0.70", "O 1.00 -1.53 1.57", "O -1.83 -0.10 1.57", "O 0.83 1.63 1.57", "O 0.84 -1.69 -2.85", "O 1.04 1.58 -2.85", "O -1.89 0.11 -2.85", "O -0.73 -1.44 3.67", "O 1.61 0.09 3.67", "O -0.89 1.35 3.67"], "next_state_found": {"method": "HSE06", "higher_by_eV": {"HSE06": 0.0}, "net_spin_μB": 3, "structure": "One C lies between the sites, with 3 O at 1.28 Å. One Zn lies between the sites, with 6 O at 1.88 to 2.34 Å. A 6-fold site of Al is empty, 1.25 Å from the C and 3.94 Å from the Zn. A 6-fold site of Al is empty, 1.40 Å from the C and 1.29 Å from the Zn. The two empty sites are 2.65 Å apart. Those two atoms are 2.69 Å apart. Its largest moments, in μB, are 0.77 on O, 0.77 on O and 0.77 on O."}}, {"method": "HSE06", "charge": 2, "stable_for_fermi_levels_eV": [0.21, 0.55], "net_spin_μB": 2, "structure": "One C lies 0.85 Å from a 6-fold site of Al, with 3 O at 1.28 to 1.30 Å. One Zn lies on a 6-fold site of Al, with 6 O at 1.92 to 2.37 Å. Those two atoms are 3.17 Å apart. Its largest moments, in μB, are 0.79 on O and 0.76 on O.", "energy_eV": {"HSE06": -2483.62}, "of_which_Kumagai_Oba_correction_eV": 0.599, "nearest_atoms": ["C -0.02 -1.40 0.73", "Zn 0.02 1.40 -0.73", "O -0.68 -0.31 0.75", "O 1.27 -1.39 0.73", "O -0.67 -2.53 0.73", "O 1.02 2.87 -1.47", "O -1.77 1.46 -1.45", "O 0.77 -0.15 -1.65", "O 1.47 1.39 0.81", "O -0.77 2.60 0.82", "O -1.64 -1.44 -1.65"], "next_state_found": {"method": "HSE06", "higher_by_eV": {"HSE06": 0.02}, "net_spin_μB": 2, "structure": "One C lies 0.84 Å from a 6-fold site of Al, with 3 O at 1.27 to 1.30 Å. One Zn lies on a 6-fold site of Al, with 6 O at 1.92 to 2.40 Å. Those two atoms are 3.16 Å apart. Its largest moments, in μB, are 0.80 on O and 0.75 on O."}}, {"method": "HSE06", "charge": 1, "stable_for_fermi_levels_eV": [0.55, 1.08], "net_spin_μB": 1, "structure": "One C lies 0.88 Å from a 6-fold site of Al, with 3 O at 1.27 to 1.30 Å. One Zn lies on a 6-fold site of Al, with 6 O at 1.92 to 2.39 Å. Those two atoms are 3.17 Å apart. Its largest moments, in μB, are 0.79 on O.", "energy_eV": {"HSE06": -2483.066}, "of_which_Kumagai_Oba_correction_eV": 0.14, "nearest_atoms": ["C -0.01 -1.39 0.75", "Zn 0.01 1.39 -0.75", "O -0.65 -0.29 0.81", "O -0.65 -2.52 0.76", "O 1.28 -1.38 0.72", "O -1.78 1.46 -1.46", "O 1.02 2.87 -1.48", "O 0.82 -0.13 -1.64", "O -0.76 2.59 0.81", "O 1.48 1.38 0.80"], "next_state_found": {"method": "HSE06", "higher_by_eV": {"HSE06": 0.03}, "net_spin_μB": 1, "structure": "One Zn lies on a 6-fold site of Al, with 5 O at 1.89 to 2.26 Å. One C lies 0.82 Å from a 6-fold site of Al, with 3 O at 1.27 to 1.30 Å. Those two atoms are 3.25 Å apart. Its largest moments, in μB, are 0.79 on O."}}, {"method": "HSE06", "charge": 0, "stable_for_fermi_levels_eV": [1.08, 5.19], "net_spin_μB": 0, "structure": "One C lies 0.85 Å from a 6-fold site of Al, with 3 O at 1.26 to 1.31 Å. One Zn lies on a 6-fold site of Al, with 6 O at 1.91 to 2.18 Å. Those two atoms are 2.94 Å apart.", "energy_eV": {"HSE06": -2481.983}, "of_which_Kumagai_Oba_correction_eV": 0, "nearest_atoms": ["C 1.24 -0.70 -0.36", "Zn -1.24 0.70 0.36", "O 0.66 0.42 -0.39", "O 0.57 -1.80 -0.31", "O 2.55 -0.73 -0.30", "O -2.21 2.17 -0.40", "O -1.95 -0.93 -0.41", "O -2.73 0.71 1.89", "O -0.41 1.98 1.86", "O -0.46 -0.64 1.89"], "next_state_found": {"method": "HSE06", "higher_by_eV": {"HSE06": 0.47}, "net_spin_μB": 0, "structure": "One C lies between the sites, with 3 O at 1.28 Å. One Zn lies between the sites, with 6 O at 1.88 to 2.33 Å. A 6-fold site of Al is empty, 1.25 Å from the C and 3.94 Å from the Zn. A 6-fold site of Al is empty, 1.40 Å from the C and 1.30 Å from the Zn. The two empty sites are 2.65 Å apart. Those two atoms are 2.69 Å apart."}}, {"method": "HSE06", "charge": -1, "stable_for_fermi_levels_eV": [5.19, 5.43], "net_spin_μB": 1, "structure": "One C lies between the sites, with 3 O at 1.36 to 1.40 Å. One Zn lies on a 6-fold site of Al, with 6 O at 1.92 to 2.20 Å. A 6-fold site of Al is empty, 1.11 Å from the C and 3.16 Å from the Zn. Those two atoms are 2.84 Å apart. Its largest moments, in μB, are 0.66 on C.", "energy_eV": {"HSE06": -2476.794}, "of_which_Kumagai_Oba_correction_eV": 0.169, "nearest_atoms": ["C 0.02 0.95 0.22", "Zn -0.01 -1.85 0.66", "O 0.79 -0.14 -0.04", "O -1.35 0.88 0.02", "O 0.63 2.19 0.03", "O 0.77 -3.45 -0.07", "O -1.78 -1.69 -0.08", "O -0.78 2.25 -2.33", "O -0.79 -0.44 -2.33", "O 1.54 0.91 -2.35", "O 1.50 -1.81 2.19", "O -0.76 -3.18 2.21", "O -0.81 -0.55 2.24", "Al -0.01 0.90 -3.35", "O 1.68 1.02 2.18", "O -0.93 2.33 2.19"], "next_state_found": {"method": "HSE06", "higher_by_eV": {"HSE06": 0.07}, "net_spin_μB": 1, "structure": "One Zn lies on a 6-fold site of Al, with 6 O at 1.92 to 2.32 Å. One C lies 0.64 Å from a 6-fold site of Al, with 3 O at 1.36 to 1.41 Å. Those two atoms are 3.30 Å apart. Its largest moments, in μB, are 0.69 on C."}}, {"method": "HSE06", "charge": -2, "stable_for_fermi_levels_eV": [5.43, 6.07], "net_spin_μB": 0, "structure": "One C lies between the sites, with 3 O at 1.43 to 1.50 Å and 1 Al at 2.09 Å. One Zn lies on a 6-fold site of Al, with 6 O at 1.93 to 2.20 Å. A 6-fold site of Al is empty, 1.41 Å from the C and 3.15 Å from the Zn. Those two atoms are 2.78 Å apart.", "energy_eV": {"HSE06": -2471.36}, "of_which_Kumagai_Oba_correction_eV": 0.643, "nearest_atoms": ["C 0.02 0.93 0.43", "Zn -0.01 -1.84 0.56", "O 0.83 -0.14 -0.08", "O -1.39 0.85 -0.03", "O 0.64 2.22 -0.02", "O 0.76 -3.45 -0.18", "O -1.79 -1.69 -0.19", "Al -0.01 0.90 2.52", "O -0.79 2.24 -2.44", "O -0.78 -0.43 -2.44", "O 1.54 0.93 -2.46", "O 1.50 -1.81 2.09", "O -0.75 -3.19 2.12", "O -0.88 -0.64 2.18", "O 1.81 1.02 2.11", "Al -0.01 0.91 -3.46", "O -0.99 2.43 2.11"], "next_state_found": {"method": "HSE06", "higher_by_eV": {"HSE06": 0.11}, "net_spin_μB": 0, "structure": "One C lies between the sites, with 3 O at 1.43 to 1.51 Å and 1 Al at 2.08 Å. One Zn lies on a 6-fold site of Al, with 6 O at 1.92 to 2.31 Å. A 6-fold site of Al is empty, 1.39 Å from the C and 3.66 Å from the Zn. Those two atoms are 2.95 Å apart."}}, {"method": "HSE06", "charge": -3, "stable_for_fermi_levels_eV": [6.07, 6.69], "net_spin_μB": 1, "structure": "One O lies between the sites, with 1 C at 1.17 Å, 7 O at 2.28 to 2.83 Å, 3 Al at 2.63 to 2.78 Å and 1 Zn at 2.68 Å. One C lies on a 4-fold site of O, with 1 O at 1.17 Å and 2 Al at 2.01 to 2.06 Å. One Zn lies on a 6-fold site of Al, with 5 O at 1.91 to 2.19 Å and 1 C at 2.38 Å. A 6-fold site of Al is empty, 1.13 Å from the O, 1.75 Å from the C and 3.65 Å from the Zn. Its largest moments, in μB, are 0.38 on O and 0.34 on C.", "energy_eV": {"HSE06": -2465.294}, "of_which_Kumagai_Oba_correction_eV": 1.517, "nearest_atoms": ["O 0.62 -0.28 0.00", "C -0.48 -0.42 0.35", "Zn -1.28 1.05 -1.35", "O -2.25 2.54 -2.05", "O -2.02 -0.61 -2.04", "O 0.54 1.17 -2.05", "Al -1.32 -1.88 -0.76", "Al -1.20 1.08 1.55", "O 2.67 -0.35 2.44", "O 0.34 -1.69 2.43", "O 1.99 -2.10 0.13", "O -2.74 1.05 0.23", "O 2.27 1.29 0.13", "O 0.33 1.02 2.49", "O -0.47 2.33 0.24", "Al 1.12 -0.33 3.44", "O 0.21 -1.79 -2.05"], "next_state_found": {"method": "HSE06", "higher_by_eV": {"HSE06": 0.51}, "net_spin_μB": 1, "structure": "One C lies between the sites, with 2 O at 1.44 to 1.46 Å and 1 Al at 2.03 Å. One Zn lies on a 6-fold site of Al, with 6 O at 1.92 to 2.25 Å. A 6-fold site of Al is empty, 1.32 Å from the C and 3.07 Å from the Zn. Those two atoms are 2.76 Å apart. Its largest moments, in μB, are 0.73 on C."}}, {"method": "HSE06", "charge": -4, "stable_for_fermi_levels_eV": null, "net_spin_μB": 0, "structure": "One O lies between the sites, with 1 C at 1.25 Å, 5 O at 2.25 to 2.64 Å, 1 Zn at 2.28 Å and 4 Al at 2.43 to 2.66 Å. One C lies on a 4-fold site of O, with 1 O at 1.25 Å, 2 Al at 1.93 to 1.97 Å and 1 Zn at 2.26 Å. One Zn lies on a 6-fold site of Al, with 6 O at 1.94 to 2.28 Å and 1 C at 2.26 Å. A 6-fold site of Al is empty, 1.49 Å from the O, 1.83 Å from the C and 3.61 Å from the Zn.", "energy_eV": {"HSE06": -2458.593}, "of_which_Kumagai_Oba_correction_eV": 2.71}, {"method": "HSE06", "charge": -5, "stable_for_fermi_levels_eV": null, "net_spin_μB": 1, "structure": "One O lies between the sites, with 1 C at 1.37 Å and 2 Al at 1.72 to 1.89 Å. One C lies on a 4-fold site of O, with 1 O at 1.37 Å and 3 Al at 1.94 to 2.00 Å. One Zn lies 0.31 Å from a 6-fold site of Al, with 6 O at 1.92 to 2.31 Å. A 6-fold site of Al is empty, 2.87 Å from the O, 3.56 Å from the C and 4.84 Å from the Zn. Of the host's other atoms, these have drawn apart: O–Al from 1.97 to 2.58 Å and Al–O from 1.97 to 2.67 Å. Its largest moments, in μB, are 0.54 on C and 0.19 on O.", "energy_eV": {"HSE06": -2451.438}, "of_which_Kumagai_Oba_correction_eV": 3.955}, {"method": "HSE06", "charge": -6, "stable_for_fermi_levels_eV": [6.69, 8.11], "net_spin_μB": 0, "structure": "One O lies between the sites, with 1 C at 1.45 Å and 2 Al at 1.69 to 1.78 Å. One C lies on a 4-fold site of O, with 1 O at 1.45 Å, 3 Al at 1.91 to 1.96 Å and 1 Zn at 2.14 Å. One Zn lies between the sites, with 4 O at 1.92 to 2.33 Å and 1 C at 2.14 Å. A 6-fold site of Al is empty, 4.11 Å from the O, 3.35 Å from the C and 1.34 Å from the Zn. A 6-fold site of Al is empty, 2.85 Å from the O, 3.59 Å from the C and 4.04 Å from the Zn. The two empty sites are 5.13 Å apart. Of the host's other atoms, these have drawn apart: O–Al from 1.97 to 2.66 Å, O–Al from 1.97 to 2.73 Å and Al–O from 1.97 to 2.80 Å.", "energy_eV": {"HSE06": -2445.231}, "of_which_Kumagai_Oba_correction_eV": 5.62, "nearest_atoms": ["O -1.32 -0.27 1.01", "C -0.70 0.98 0.60", "Zn 0.58 0.65 -1.09", "Al -1.80 -1.06 -0.42", "Al -1.51 -0.65 2.73", "Al 0.90 0.52 1.54", "O -0.35 -0.96 -1.59", "O -0.09 2.41 -1.57", "Al -1.46 2.20 1.92", "Al -1.71 2.02 -0.72", "O 2.49 0.60 -1.56", "O 0.16 -0.41 2.93", "O -0.32 -3.53 2.79", "O 2.52 -2.19 2.80", "O 1.54 -0.79 0.46", "O 1.49 2.02 -3.84", "O -0.83 0.70 -3.83", "O 1.47 -0.65 -3.86", "O 1.50 -3.46 0.44", "O -0.91 -2.45 0.28", "O -3.52 -0.88 0.49", "O -2.61 0.78 2.75", "Al 0.70 0.69 -4.87", "Al 0.69 -2.16 -0.55", "O -0.91 3.52 0.64", "O 1.75 2.16 0.59"]}], "search": {"charges_tried": [-8, -7, -6, -5, -4, -3, -2, -1, 0, 1, 2, 3, 4, 5, 6], "r2SCAN_relaxations_in_the_small_cell": 965, "r2SCAN_relaxations_in_the_main_cell": 111, "HSE06_relaxations": 63}, "host_crystal": {"lattice": "relaxed in r²SCAN", "primitive_cell_Å": ["-4.7587 0.0000 0.0000", "2.3794 -4.1212 0.0000", "-2.3794 1.3737 4.3315"], "atoms_Å": ["Al -4.7587 0.0000 1.9243", "Al 0.0000 -2.7474 2.4072", "Al -2.3794 -1.3737 0.2415", "Al -2.3794 -1.3737 4.0901", "O -3.3008 0.0000 3.2487", "O -1.4579 -2.7474 1.0829", "O -3.1083 -2.8586 3.2487", "O -1.6504 0.1112 1.0829", "O -0.7289 -1.2626 3.2487", "O -4.0298 -1.4849 1.0829"], "static_permittivity_in_r2SCAN_xx_yy_zz": [9.3, 9.3, 11.3], "supercells": {"small": {"atoms": 80, "nearest_image_Å": 9.5}, "main": {"atoms": 190, "nearest_image_Å": 12.7, "matrix": [[-2, -3, -1], [0, 2, -1], [3, 0, -1]], "k_point": [0.23, -0.23, -0.25]}, "large": {"atoms": 380, "nearest_image_Å": 16.1}}}, "notes_on_the_results": {"notes_with_values_in_HSE06_unless_they_name_another_method": ["C_Al–Zn_Al(+3) has another spin within 0.1 eV, so its spin is undecided.", "C_Al–Zn_Al(-3) has rearranged so that the C lies 0.27 Å from a site of O, so its binding and levels aren't those of a plain pair on nearest sites.", "C_Al–Zn_Al(-3) has more of the host's atoms off their sites than at 0, so its further carriers may be held by the rearranged host as much as by the defect.", "C_Al–Zn_Al(-6) has rearranged so that its parts' sites are 5.13 Å apart, against 2.65 Å for the nearest such sites, so its binding and levels aren't those of a plain pair on nearest sites.", "C_Al–Zn_Al(-6) has more of the host's atoms off their sites than at 0, so its further carriers may be held by the rearranged host as much as by the defect.", "C_Al–Zn_Al(-6) has a charge correction of 5.6 eV, so its energy is less sure.", "C_Al–Zn_Al(-6) fits a point charge poorly, so its correction may be off by 0.4 eV, by a rough estimate.", "C_Al–Zn_Al(-6) has a state in which atoms of the host have left their sites, which isn't counted, whether the host or a guest holds the further electrons. It would lie under the more positive charges for a Fermi level above 6.55 eV. The state that is given lies 0.42 eV above it.", "C_Al(-2) has more of the host's atoms off their sites than at +1, so its further carriers may be held by the rearranged host as much as by the defect.", "C_Al(-3) has another spin within 0.1 eV, so its spin is undecided.", "C_Al(-3) has more of the host's atoms off their sites than at +1, so its further carriers may be held by the rearranged host as much as by the defect.", "C_Al(-5) has a state in which atoms of the host have left their sites, which isn't counted, whether the host or a guest holds the further electrons. It would lie under the more positive charges for a Fermi level above 6.60 eV.", "C_Al(-4) has a state in which atoms of the host have left their sites, which isn't counted, whether the host or a guest holds the further electrons. It would lie under the more positive charges for a Fermi level above 6.11 eV."]}, "run_times": ["search of many r²SCAN relaxations, four at a time, in the small cell, 18 runs (80 atoms): 490 to 1,433 s each on 16 vCPUs (AMD EPYC).", "r²SCAN relaxation, in the main cell, 113 runs: 32 to 332 s each on 8 vCPUs (AMD EPYC, Intel Xeon).", "HSE06 band edges, in the primitive cell (10 atoms): 9 s on 32 vCPUs (AMD EPYC).", "r²SCAN band edges, in the primitive cell, 2 runs (10 atoms): 8 to 29 s each on 32 vCPUs (AMD EPYC).", "HSE06 relaxation, in the main cell, 64 runs: 5 to 22 s each on one H100.", "r²SCAN relaxation, in the large cell: 32 s on 32 vCPUs (AMD EPYC).", "r²SCAN relaxation, in the large cell, 9 runs: 5 to 10 s each on one H100.", "PBE0 relaxation, in the main cell, 10 runs: 5 to 12 s each on one H100.", "PBE0 band edges, in the primitive cell (10 atoms): 10 s on 32 vCPUs (AMD EPYC)."]}